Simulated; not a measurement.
{"property": "segregation of a dopant, solute or vacancy to a planar fault", "host": "Cu", "host_structure": "fcc", "fault": "extrinsic stacking fault on (1 1 1)", "guest": "Si on a site of Cu", "series": ["Guests on sites of Cu at the extrinsic stacking fault on (1 1 1) in fcc Cu"], "definition": "A segregation energy is that of the cell with the guest at a site, less that with it at the reference, 12.4 Å from the fault's middle. A negative one means that the fault binds the guest.", "method": "r²SCAN, with plane waves and PAW, in a fixed periodic cell of 156 sites, in which the faults lie 27 Å apart and the guest 8.8 Å from its images. The learned potential PET-MAD, which knows no charge, relaxed 15 starts, with the guest or its neighbours pushed off each site. r²SCAN relaxed every atom, from each ideal site, keeping each start's symmetry. The plane waves faded out smoothly about a cutoff of 450 eV, with Gaussian smearing of 0.2 eV, and energies are taken to zero width. It was relaxed on 4×4×1 k-points, and its energy is on 7×7×2. The DFT code's search for lower electronic states ran on each final structure, on the coarser mesh, and included magnetic ones. PBEsol and RPBE repeated the main sites as single points on r²SCAN's structures, at 360 and 360 eV. The structures were scaled by 0.997 for PBEsol and 1.027 for RPBE, which brings the pure host to that functional's own volume. There is no spin–orbit coupling, and no vibration or temperature. Neighbours are listed out to 3.08 Å, or to 1.22 times the nearest one's distance if that is more.", "known_errors": "No segregation energy has been checked directly. The changes that they imply in an intrinsic fault's energy missed their check against four measured alloys of Cu and Ag, with 5 to 10% of solute: all fell, as measured, but the median error was 75% (8 mJ/m²), and the three of Cu fell too far. Wider or longer cells, or denser k-meshes, moved the energies of ten substitutional solutes in nonmagnetic elemental metals by 0.005 eV (5%) on average, and at most by 0.02. Larger cells weren't tried in compounds. A search with three times the starts and no symmetry changed one of 13 cases drawn at random, none of them an interstitial, by over 0.01 eV. That was Ni in TiN, by 0.06, which can leave its site in several directions. A metal's expansion is an estimate, corrected by the finer mesh's stress and a guessed stiffness, and can differ by 0.05 Å from its relaxed structure's.", "segregation_energy_on_the_site_nearest_the_fault's_middle_eV": {"r2SCAN": -0.091, "PBEsol": -0.098, "RPBE": -0.062}, "agreement": "The methods agree on the sign. They span 0.036, or 43% of their mean size.", "sites": [{"height_ang": 0.0, "segregation_energy_eV": {"r2SCAN": -0.091, "PBEsol": -0.098, "RPBE": -0.062}, "r2SCAN": {"without_the_guest": {"stacking": "cubic", "neighbours_ang": "12 Cu at 2.529", "bader_charge_e": 0.0}, "neighbours_ang": "12 Cu at 2.522", "move_off_the_site_ang": 0.0, "bader_charge_e": 0.1, "segregation_on_the_coarser_mesh_eV": -0.076}}, {"height_ang": -2.07, "segregation_energy_eV": {"r2SCAN": -0.089, "PBEsol": -0.087, "RPBE": -0.066}, "r2SCAN": {"without_the_guest": {"stacking": "hexagonal", "neighbours_ang": "12 Cu at 2.530", "bader_charge_e": 0.0}, "neighbours_ang": "6 Cu at 2.518, 6 Cu at 2.521", "move_off_the_site_ang": 0.0, "bader_charge_e": 0.09, "segregation_on_the_coarser_mesh_eV": -0.075}}, {"height_ang": -4.14, "segregation_energy_eV": {"r2SCAN": -0.048}, "r2SCAN": {"without_the_guest": {"stacking": "cubic", "neighbours_ang": "9 Cu at 2.528, 3 Cu at 2.532", "bader_charge_e": 0.0}, "neighbours_ang": "9 Cu at 2.520, 3 Cu at 2.526", "move_off_the_site_ang": 0.01, "bader_charge_e": 0.1, "segregation_on_the_coarser_mesh_eV": -0.04}}, {"height_ang": -10.33, "segregation_energy_eV": {"r2SCAN": 0.0}, "r2SCAN": {"without_the_guest": {"stacking": "cubic", "neighbours_ang": "12 Cu at 2.528", "bader_charge_e": 0.0}, "neighbours_ang": "12 Cu at 2.521", "move_off_the_site_ang": 0.0, "bader_charge_e": 0.1, "segregation_on_the_coarser_mesh_eV": 0.0}}, {"height_ang": -12.39, "role": "the reference", "stands_at_eV": 0.0, "r2SCAN": {"without_the_guest": {"stacking": "cubic", "neighbours_ang": "12 Cu at 2.528", "bader_charge_e": 0.0}, "neighbours_ang": "12 Cu at 2.521", "move_off_the_site_ang": 0.0, "bader_charge_e": 0.1}}], "change_in_the_fault's_energy_for_each_percent_of_those_sites_mJ_per_m2": {"about": "It's an estimate for dilute guests spread at random, with no segregation. One part sums the energies on the 5 atomic planes of Cu nearest the fault, and is uncertain by about 0.7, from the reference alone. The other is from the fault's own stress, as each per cent changes the lattice by +0.022%, taken as alike along all axes.", "r2SCAN": -10.5, "its_parts": {"from_the_sites": -10.6, "from_the_lattice": 0.1}}, "relaxation_volume_at_the_reference_from_the_cell's_pressure_r2SCAN_ang3": 0.7, "clean_fault_r2SCAN": {"energy_mJ_per_m2": 52.7, "expansion_along_the_normal_ang": 0.01, "volume_for_each_site_ang3": 11.43}, "perfect_crystal_r2SCAN": {"space_group": "Fm-3m (225)", "unstrained_cell_to_which_the_indices_refer": {"a_ang": 3.576, "b_ang": 3.576, "c_ang": 3.576, "alpha": 90.0, "beta": 90.0, "gamma": 90.0}, "bulk_modulus_at_fixed_shape_and_sites_GPa": 162}, "structures_r2SCAN": {"about": "The atoms are those nearest the guest, in Å from it, with z along the fault's normal.", "cell_ang": [[7.585, -4.379, 0.0], [0.0, 8.759, 0.0], [0.0, 0.0, 26.848]], "at_a_height_of_0.0_ang": ["Si 0.000 0.000 0.000", "Cu 1.260 2.182 0.000", "Cu 2.520 0.000 0.000", "Cu -1.260 -2.182 0.000", "Cu 1.260 -2.182 0.000", "Cu -2.520 0.000 0.000", "Cu -1.260 2.182 0.000", "Cu -1.260 -0.727 -2.062", "Cu 0.000 1.455 -2.062", "Cu -1.260 0.727 2.062", "Cu 1.260 -0.727 -2.062", "Cu 0.000 -1.455 2.062", "Cu 1.260 0.727 2.062", "Cu -2.540 -1.466 2.082", "Cu 2.540 1.466 -2.082", "Cu 2.540 -1.466 2.082", "Cu 0.000 -2.933 -2.082", "Cu 0.000 2.933 2.082", "Cu -2.540 1.466 -2.082", "Cu 0.000 0.000 -4.140", "Cu 0.000 0.000 4.140", "Cu 3.793 2.190 0.000", "Cu 3.791 -0.729 -2.068", "Cu -2.527 -2.919 -2.068", "Cu 3.791 0.729 2.068", "Cu -1.264 3.648 -2.068", "Cu 0.000 4.379 0.000", "Cu -2.527 2.919 2.068", "Cu -1.264 -3.648 2.068", "Cu 1.264 3.648 -2.068"], "at_the_reference": ["Si 0.000 0.000 0.000", "Cu 1.260 2.183 0.000", "Cu 2.520 0.000 0.000", "Cu -1.260 -2.182 0.000", "Cu 1.260 -2.182 0.000", "Cu -2.520 0.000 0.000", "Cu -1.260 2.183 0.000", "Cu 1.260 0.727 -2.060", "Cu -1.260 -0.727 2.060", "Cu 1.260 -0.727 2.060", "Cu 0.000 -1.455 -2.060", "Cu 0.000 1.455 2.060", "Cu -1.260 0.727 -2.060", "Cu 2.541 1.467 2.081", "Cu -2.541 -1.467 -2.081", "Cu 0.000 -2.934 2.081", "Cu 2.541 -1.467 -2.081", "Cu -2.541 1.467 2.081", "Cu 0.000 2.934 -2.081", "Cu -3.791 -0.728 2.066", "Cu 2.526 2.919 -2.066", "Cu -2.526 -2.919 2.066", "Cu 3.791 0.728 -2.066", "Cu -1.265 -3.647 -2.066", "Cu 2.526 -2.919 2.066", "Cu 1.265 -3.647 -2.066", "Cu 3.791 -0.728 2.066", "Cu -3.791 0.728 -2.066", "Cu -1.265 3.647 2.066", "Cu -2.526 2.919 -2.066"]}, "run_times": ["r²SCAN relaxation of the perfect crystal, in the DFT code (1 atoms): 12 s on 8 vCPUs (AMD EPYC).", "r²SCAN relaxation of a fault, with single points of it and of the perfect crystal, in the DFT code (13 atoms): 270 s on 16 vCPUs (AMD EPYC).", "a search of a guest's sites and forms on the learned potential PET-MAD (156 atoms): 64 s on 16 vCPUs (Intel Xeon).", "r²SCAN runs of the wide cell without a guest, in the DFT code, 2 runs (156 atoms): 107 to 492 s each on 16 vCPUs (Intel Xeon).", "r²SCAN relaxation and single point of a guest at one site, in the DFT code, 5 runs (156 atoms): 1,377 to 3,772 s each on 16 vCPUs (AMD EPYC, AMD EPYC 9755, Intel Xeon, Intel Xeon 6975P-C).", "PBEsol search for the perfect crystal's volume, in the DFT code (1 atoms): 4 s on 8 vCPUs (AMD EPYC).", "PBEsol single points on r²SCAN's structures, in the DFT code, 3 runs (156 atoms): 345 to 896 s each on 16 vCPUs (Intel Xeon).", "RPBE search for the perfect crystal's volume, in the DFT code (1 atoms): 6 s on 8 vCPUs (AMD EPYC).", "RPBE single points on r²SCAN's structures, in the DFT code, 3 runs (156 atoms): 400 to 655 s each on 16 vCPUs (AMD EPYC, Intel Xeon)."]}